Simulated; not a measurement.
{"formula": "BaCa2Si3O9", "space_group": "P-1", "property": "point defect", "of": {"defect": "Ba on Ca's site", "site": ["Ca", "2i", 0.2749, 0.2208, 0.4891]}, "method": {"name": "r²SCAN supercell at one k-point, searched from several starting structures in PBEsol, relaxed in VASP, given its energies by single points in our DFT code, corrected for its size, and set against HSE06's band edges", "program": "VASP 6.6.1 for the supercells' structures, with our DFT code for their energies, our DFT code for the band edges and the permittivity, and pydefect 0.10.1 for the correction", "known_error": "This sort of defect wasn't checked systematically, but donors' levels deeper than 0.1 eV were 0.4 eV from measured ones on average, and anion vacancies' 0.6 eV; formation energies were 0.5 eV off for Schottky and Frenkel pairs, nearly all in halides, and a like calculation of neutral oxygen vacancies was 0.8 eV off. All those tests but the oxygen vacancies' had VASP's energies for the supercells, and not our DFT code's. The cells weren't relaxed again in our DFT code, which would usually change the energies only slightly."}, "notes": ["O₂ is taken as no richer than at 1000 K and 1 bar, and all else is at 0 K.", "An electron that might trap itself beside it wasn't sought. Only the nearest neighbours are listed, so longer bonds may be left out. HSE06 often makes so wide a gap too narrow, by a few tenths of an eV or, in the widest, by over 2 eV, so levels may lie further from one edge or both than is given, and one just inside the true gap may be missed. The edges' error also passes into the formation energies of charged states, and of those with a shallow or localised carrier.", "The remaining notes are on the crystal's structure and ground state.", "The gap in r²SCAN is typically 20 to 30% too narrow, by our tests."], "caution": "Some of these results are doubtful; see the notes after them.", "structure": {"cell": {"a": 6.693, "b": 6.759, "c": 9.622, "alpha": 88.28, "beta": 69.79, "gamma": 77.73}, "sites": [["Ba", "2i", 0.1691, 0.4515, 0.1514], ["Ca", "2i", 0.2261, 0.9379, 0.8277], ["Ca", "2i", 0.2749, 0.2208, 0.4891], ["Si", "2i", 0.2306, 0.7351, 0.4809], ["Si", "2i", 0.2917, 0.9413, 0.1951], ["Si", "2i", 0.3766, 0.4036, 0.7764], ["O", "2i", 0.0385, 0.6407, 0.5866], ["O", "2i", 0.138, 0.8618, 0.3548], ["O", "2i", 0.1534, 0.0087, 0.0892], ["O", "2i", 0.2275, 0.601, 0.8755], ["O", "2i", 0.2337, 0.2669, 0.7366], ["O", "2i", 0.337, 0.8729, 0.5557], ["O", "2i", 0.4001, 0.1134, 0.2328], ["O", "2i", 0.4252, 0.5454, 0.3722], ["O", "2i", 0.4826, 0.7298, 0.1242]], "relaxed_in": "r²SCAN", "starting_structure": "a measured one from the Crystallography Open Database"}, "values": {"host_band_gap_eV": 6.51, "stable_charges": [0], "transition_levels": [], "formation_energy_with_fermi_level_at_valence_band_top_eV": {"0": 0.36}, "formation_energy_with_fermi_level_in_mid_gap_eV": 0.36, "growth_for_these_energies": {"favours_the_defect": "most", "chemical_potentials_from_elements_at_0_K_eV": {"Ba": -1.93, "Ca": -2.16}, "in_equilibrium_with": ["solid BaSiO₃ from the Materials Project"]}, "opposite_growth": {"chemical_potentials_from_elements_at_0_K_eV": {"Ba": -5.76, "Ca": -5.81}, "in_equilibrium_with": ["solid CaSiO₃ from the Materials Project"], "adds_to_formation_energy_eV": 0.18}}, "ground_state": {"method": "r²SCAN", "program": "our DFT code", "energy_above_hull_meV_per_atom": 0, "magnetic_order": "none"}, "notes_on_the_results": {"notes": ["Charges from +2 to −2 were calculated, in a supercell of 90 atoms whose images lie 10.5 Å apart. There, at one mean-value k-point, away from Γ, VASP relaxed 16 defect structures with PBEsol, and then, with r²SCAN, the best at each charge that the defect held. A relaxation stops, often at its first step in the second functional, once it is predicted to gain under 4 meV more in the first or 8 meV in the second, and that gain is counted. One that runs out of steps may have up to 50 meV left. The size correction (after Kumagai and Oba) uses a static permittivity of 8.8 to 12.1 by axis. Of two sites it is on the one that is lowest at a charge of 0, by 0.44 eV in PBEsol. Its other charges were started only there, and on another site its levels may differ.", "Aligned by the mean electrostatic potential, HSE06's valence-band top lies 0.81 eV below r²SCAN's, and its conduction-band bottom 0.24 eV above r²SCAN's, whose gap is 5.47 eV with the supercell's settings. Unless it is said below, a deep level stays put while those edges move, so its depth changes by that edge's shift.", "The formation energies and levels are from single points in our DFT code with r²SCAN, at the same k-point, on the structures that VASP relaxed: the perfect cell's and the defect's at a charge of 0, and also as the trapped hole distorts it. The elements' energies are our DFT code's too, as the chemical potentials are. The structures, the spins, the orbitals that decide which states count and the relaxation that follows a capture are VASP's. So are r²SCAN's own gap and band edges above, and the energy by which the perfect crystal traps a carrier, which therefore compares only roughly with the energies here.", "At a charge of 0, it has 9 O at 2.59 to 3.06 Å, where Ca had 9 O at 2.32 to 3.22 Å. At a charge of +1 the defect has the localised hole. It is shared by two O, which close from 2.73 to 2.28 Å and hold 44% and 41% of its orbital.", "The following capture's numbers are only for information, and aren't settled, since the energy of one of its two charges isn't. At a charge of +1 the defect can capture an electron from the conduction-band bottom, which frees 5.25 eV. The atoms then move, by 2.7 amu^½ Å in mass-weighted distance, and give 1.52 eV to phonons, so the emission peaks at 3.73 eV. Of that relaxation, 0.45 eV is the correction for the cell's size, mostly for the ions' polarisation beyond it. The motion and its forces are only those within the cell. By the forces that set off that motion, the phonons' mean energy is 73 meV, and so the Huang–Rhys factor is 21. That makes the band 0.79 eV wide at half its height in the cold, and 0.83 eV at 300 K. The two states' parabolas cross 2.3 eV up, which is the classical barrier to capture without light. Any error in HSE06's gap passes into these energies.", "A hole traps itself beside it by 1.27 eV, and in the perfect crystal by 1.13 eV, both by VASP, so the defect hardly binds it, and the energy and levels at a charge of +1 aren't counted.", "These numbers aren't settled, and are only for information. With the Fermi level at the valence-band top, the formation energy came out at −0.90 eV at a charge of +1. A localised carrier's energy is from an orbital of the distorted cell without it, and moves with its band edge from r²SCAN to HSE06. Counted from the valence-band top, the runs put the level (+1/0) at 1.26 eV."]}, "run_times": {"this_property": ["Our DFT code, r²SCAN single point (30 atoms, 24 k-points): 13 s on 4 vCPUs (AMD EPYC).", "Our DFT code, HSE06 single point with band energies (30 atoms, 18 k-points, bands at 3 k-points): 3.0 min on 16 vCPUs (AMD EPYC).", "Our DFT code, r²SCAN single point with band energies (30 atoms, 60 k-points, bands at 4 k-points): 13 s on 16 vCPUs (AMD EPYC).", "Our DFT code, r²SCAN DFPT Γ-point phonons, permittivity and Born charges with their ground state (30 atoms, 24 k-points, further k-points of its own for the field's response): 80 s on 16 vCPUs (AMD EPYC).", "pydefect, finite-size charge corrections, 19 runs: 2 to 4 s each on 4 vCPUs, summing to 53 s.", "Our DFT code, r²SCAN single point, 3 runs (90 atoms, 1 k-point): 17 to 35 s each on 4 vCPUs (Intel Xeon), summing to 85 s.", "Our DFT code, r²SCAN single point with band energies (30 atoms, 60 k-points, bands at 13 k-points): 77 s on 4 vCPUs (Intel Xeon).", "Its runs, timed or not, include those on the perfect crystal, and any on an element, but not those behind its hull of competing phases."]}}